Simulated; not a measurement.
{"formula": "Ca2Ge", "space_group": "Pnma", "property": "point defect", "of": {"defect": "interstitial Li"}, "method": {"name": "HSE06 supercell at one k-point, with the atoms held where r²SCAN left them after a search in PBEsol, and corrected for its size", "program": "VASP 6.6.1, with our DFT code for the band gap and the permittivities, and pydefect 0.10.1 for the correction", "known_error": "This sort of defect wasn't checked systematically, but donors' levels deeper than 0.1 eV were 0.3 eV from measured ones on average, and anion vacancies' 0.5 eV."}, "notes": ["Charges from +1 to −1 were calculated, in a supercell of 48 atoms whose images lie 11.8 Å apart. There, at one mean-value k-point, away from Γ, VASP relaxed nine defect structures with PBEsol, and then, with r²SCAN, the best at each charge that the defect held. A relaxation stops, often at its first step in the second functional, once it is predicted to gain under 4 meV more in the first or 8 meV in the second, and that gain is counted. One that runs out of steps may have up to 50 meV left. The size correction (after Kumagai and Oba) uses a static permittivity of 23 to 27 by axis.", "Only its likeliest places were calculated, so a lower one may have been missed. Only the nearest neighbours are listed, so longer bonds may be left out.", "A shallow level's depth isn't the hybrid's own, since the model takes its mass and permittivity from the study in r²SCAN."], "caution": "Some of these results are doubtful; see the notes after them.", "values": {"host_band_gap_eV": 0.74, "stable_charges": [1, 0], "transition_levels": [{"charges": "+1/0", "above_valence_band_eV": 0.74, "below_conduction_band_eV": 0.0, "kind": "shallow donor"}]}, "structure": {"cell": {"a": 7.654, "b": 4.832, "c": 9.015}, "sites": [["Ca", "4c", 0.0188, 0.25, 0.1768], ["Ca", "4c", 0.1531, 0.25, 0.5757], ["Ge", "4c", 0.2536, 0.25, 0.8966]], "relaxed_in": "r²SCAN", "starting_structure": "a calculated one from the Materials Project"}, "ground_state": {"method": "r²SCAN", "program": "our DFT code", "energy_above_hull_meV_per_atom": 0, "magnetic_order": "none"}, "notes_on_the_results": {"notes": ["VASP then ran HSE06 on three of the defect's structures and on the perfect cell, with the atoms held. Those are the states that were stable in r²SCAN or might become so, and the hybrid hasn't tested any other charge. The valence-band top is the perfect cell's highest level, moved by r²SCAN's step from its k-point to the true top, and the gap of 0.7 eV is HSE06's by our DFT code.", "As the Fermi level rises through the gap, the defect's charge goes from +1 to 0. (+1/0) is shallow: no deeper state of its electron was found, and a hydrogen-like model with a calculated band mass of 0.31 free-electron masses binds it by under 0.01 eV. No negative state was found to be stable in the gap.", "Counting from the valence-band top, the study from r²SCAN's energies, in the same gap, has (+1/0) shallow, under 0.01 eV from the conduction-band bottom by a hydrogen-like model.", "At a charge of +1, it has 2 Ge at 2.46 to 2.77 Å and 4 Ca at 2.68 to 2.94 Å.", "These further numbers aren't settled. Another state at a charge of 0 isn't counted, since some of the charge is in a band. If it is counted, then by HSE06's own states, at +1 and 0, (+1/0) lies 0.21 eV inside the conduction band. The energy of so spread an electron depends on the cell. At its one k-point, the perfect crystal's lowest empty level lies 0.46 eV above the conduction-band bottom, and the electron gains up to 0.10 eV by exchange with itself.", "Another form of this crystal is 1 meV per atom lower, so this one may be unstable to a distortion that this supercell can't hold.", "The remaining notes are on the crystal's structure and ground state.", "At its size, the gap in r²SCAN is typically 20 to 40% too narrow, by our tests, and can be under half the real one."]}, "run_times": {"this_property": ["Our DFT code, r²SCAN single point (12 atoms, 45 k-points): 9 s on 4 vCPUs (AMD EPYC).", "Our DFT code, HSE06 single point with band energies (12 atoms, 54 k-points, bands at 3 k-points): 2.9 min on 16 vCPUs (AMD EPYC).", "Our DFT code, r²SCAN single point with band energies (12 atoms, 72 k-points, bands at 4 k-points): 10 s on 4 vCPUs (AMD EPYC).", "Our DFT code, r²SCAN DFPT Γ-point phonons, permittivity and Born charges with their ground state (12 atoms, 120 k-points, further k-points of its own for the field's response): 1.8 min on 16 vCPUs (AMD EPYC).", "pydefect, finite-size charge corrections, 10 runs: 1 to 2 s each on 4 vCPUs (AMD EPYC), summing to 19 s.", "Its runs, timed or not, include those on the perfect crystal, and the semilocal search for the defect's structures."]}}